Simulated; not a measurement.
{"formula": "HfRhPdZn", "space_group": "I-4m2", "property": "orbital make-up of the electronic states", "method": {"name": "r²SCAN, with Löwdin's projections of the states", "program": "our DFT code", "known_error": "In our tests on 61 crystals, our DFT code and VASP agreed within 0.05 eV on a centre and 1 point on a share nine times in ten, but another choice of orbitals often changes a share by 10 to 60% of itself, and typically moves a centre by 0.1 eV, or by 0.3 for an early metal's d and 0.7 for a metal's p."}, "notes": ["Our DFT code projects the states on free atoms' orbitals, made orthogonal by Löwdin's method, and our own script averages over energy, so counts and shares are approximate.", "A shell's centre is the mean energy of the middle 80% of its filled states, over all its element's atoms, and its marks are the means around their 10% and 90% points. Its count includes its share of the bonds, so a formally empty shell has one too.", "In our tests against measurement (in arXiv:1505.05245 and arXiv:2007.11150), r²SCAN put the d states of Zn and Cd 1.6 to 3.2 eV too high.", "Energies are from the Fermi level, and states are counted down to −12 eV, or −17 for Hf 5d and Zn 3d. A shell may have gaps between its marks, so its centre is a mean and needn't be a level. Weight in a distant band can pull a mark far out, and the centre too.", "Densities of states are of both spins, and are converged to about 5%, except beside narrow peaks and in dips. Those at the Fermi level are averaged over about 0.1 eV, so beside a steep edge they take in its tail.", "The rest of the states lies in shells that aren't named, such as most elements' outer s, or in no orbital, as between the atoms. Most metals' empty p shells aren't projected on, so their neighbours' counts and shares take in part of that weight.", "These states are calculated without spin–orbit coupling, which would split Hf 5d."], "values": {"filled_shells": {"Hf 5d": {"electrons_per_atom": 3.0, "centre_eV": -3.09, "lower_mark_eV": -6.0, "upper_mark_eV": -0.6}, "Rh 4d": {"electrons_per_atom": 8.5, "centre_eV": -2.77, "lower_mark_eV": -4.8, "upper_mark_eV": -1.6}, "Pd 4d": {"electrons_per_atom": 9.2, "centre_eV": -3.99, "lower_mark_eV": -5.4, "upper_mark_eV": -2.2}, "Zn 3d": {"electrons_per_atom": 9.9, "centre_eV": -7.45, "lower_mark_eV": -7.6, "upper_mark_eV": -6.9}}, "states_at_the_fermi_level_per_eV_per_atom": 0.29, "mean_states_per_eV_per_atom_in_ranges_from_the_fermi_level": {"−1.5 to 0 eV": 0.39, "−0.3 to 0 eV": 0.29, "0 to 0.3 eV": 0.32, "0 to 1.5 eV": 0.51}, "shares_at_the_fermi_level_percent": {"Hf 5d": 46, "Rh 4d": 16, "Pd 4d": 8, "Zn 3d": 1, "the rest": 30}, "states_at_the_fermi_level_per_eV_per_atom_of_its_element": {"Hf 5d": 0.53, "Rh 4d": 0.18, "Pd 4d": 0.09, "Zn 3d": 0.009}}, "structure": {"cell": {"a": 4.149, "c": 7.182}, "sites": [["Hf", "2a", 0, 0, 0], ["Rh", "2c", 0, 0.5, 0.25], ["Pd", "2d", 0, 0.5, 0.75], ["Zn", "2b", 0, 0, 0.5]], "relaxed_in": "r²SCAN", "starting_structure": "a calculated one from the Alexandria database"}, "ground_state": {"method": "r²SCAN", "program": "our DFT code", "energy_above_hull_meV_per_atom": 12, "magnetic_order": "none"}, "notes_on_the_results": {"notes": ["Within 1.5 eV of the Fermi level the density of states, per eV and atom and averaged over about 0.1 eV, is highest (1.11) at +0.95 eV. It stays above half of that from +0.83 to +1.23 eV. Within 1.5 eV of the Fermi level it is lowest (0.26) at the upper end of that range."]}, "run_times": {"this_property": ["Our DFT code, r²SCAN single point with density of states (4 atoms, 10×10×10 k-mesh, 18×18×18 k-mesh for the density of states): 53 s on 4 vCPUs (AMD EPYC)."]}}